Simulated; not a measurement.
{"formula": "Rb2CrCl5·H2O", "space_group": "Pnma", "property": "magnetic ground state among collinear orders", "method": {"name": "r²SCAN+U (U = 1 eV on Cr)", "program": "dft", "known_error": "On oxides and halides with a U in our tests, it told rightly whether a magnet has a net moment or is an antiferromagnet in 158 of 184, missed measured ordered moments by 0.3 μB on average, and gave an order to 10 of 11 that really have none. Its competing phases and elements may have used one too. Put on one zero, their energies agreed within 0.13 meV per atom in nine of ten, but about one magnetic run in fifty ended in another state."}, "notes": ["The moments are spins alone, and a site's is that within a sphere whose radius is about 0.4 of its atom's shortest bond.", "In our tests on five chlorides and bromides, the gap in r²SCAN with a U was up to 1.5 eV too narrow."], "caution": "Some of these results are doubtful; see the notes after them.", "structure": {"cell": {"a": 13.842, "b": 9.562, "c": 7.464}, "sites": [["Rb", "8d", 0.1493, 0.0019, 0.1391], ["Cr", "4c", 0.3963, 0.25, 0.1944], ["O", "4c", 0.0188, 0.25, 0.4561], ["H", "8d", 0.0351, 0.1674, 0.5269], ["Cl", "4c", 0.2585, 0.25, 0.3762], ["Cl", "4c", 0.2989, 0.25, 0.9351], ["Cl", "4c", 0.4925, 0.25, 0.4567], ["Cl", "8d", 0.0973, 0.5025, 0.6888]], "relaxed_in": "r²SCAN+U (U = 1 eV on Cr)", "starting_structure": "a measured one from the Crystallography Open Database"}, "values": {"magnetic_order": "antiferromagnetic", "kind_of_order_is_decided_in_this_method": true, "net_moment_μB_per_formula_unit": 0.0, "site_moments_μB": {"Cr": [2.53, -2.53]}, "list_of_orders": [{"order": "the ground state's order (spins opposed in all of the Cr–Cr pairs at 6.29 Å, none at 6.97 Å and none at 7.46 Å)", "energy_meV_per_magnetic_atom": -0.7}, {"order": "spins opposed in all of the Cr–Cr pairs at 6.29 Å, all at 6.97 Å and none at 7.46 Å", "energy_meV_per_magnetic_atom": -0.5}, {"order": "spins opposed in half of the Cr–Cr pairs at 6.29 Å, all at 6.97 Å and all at 7.46 Å", "energy_meV_per_magnetic_atom": -0.4}, {"order": "spins opposed in half of the Cr–Cr pairs at 6.29 Å, all at 6.97 Å and none at 7.46 Å", "energy_meV_per_magnetic_atom": -0.4}, {"order": "parallel spins", "energy_meV_per_magnetic_atom": 0}]}, "ground_state": {"method": "r²SCAN+U", "program": "dft", "energy_above_hull_meV_per_atom": 0}, "notes_on_the_results": {"notes": ["By their coarse meshes of k-points, the list's energies can be several meV off.", "The lowest orders that were compared lie within 1 meV per magnetic atom of each other, so in this method the crystal would order only below about 10 K, if at all, unless other pairs of spins couple more strongly.", "Spins are opposed in all of the Cr–Cr pairs at 6.29 Å and in none at 6.97 Å. The spins form alternating (010) layers, 4.8 Å apart. With its spins parallel, the net moment is 3.00 μB per formula unit, which counts the spin outside the spheres too.", "This is the lowest state found from 13 collinear starts. The list's distances and energies, per Cr, are from rougher runs with fewer k-points, on the structure relaxed from parallel spins. With the full k-points, and relaxed only where that promised a gain, this state lies 0.7 meV per Cr below parallel spins. Relaxing this order promised next to no gain, so its structure is the one to which the parallel start relaxed. The list leaves out further states, from −0.4 up."]}}